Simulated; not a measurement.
{"formula": "RbAuInCl6", "space_group": "C2", "property": "band gap", "method": {"name": "HSE06, without phonons or spin–orbit coupling, but for the values that name the coupling", "program": "dft", "known_error": "We have no test on such magnets, and in our tests on 44 magnetic insulators of 3d metals HSE06 missed the measured gap by 0.7 eV on average."}, "notes": ["Whether the gap is direct is judged in the zone of the magnetic cell, which is twice as large as the crystal's primitive cell and folds its bands.", "That is with the moments along c, and is only an estimate, since a magnet's band edges may be other states in the two methods.", "The remaining notes are on the crystal's structure and ground state.", "r²SCAN+rVV10 can choose the wrong magnetic order, or give one to a crystal that really has none."], "caution": "The crystal's structure or ground state is in some doubt; see the notes after the results.", "structure": {"cell": {"a": 7.19, "b": 10.786, "c": 7.04, "beta": 96.99}, "sites": [["Rb", "2a", 0, 0, 0], ["Au", "2b", 0, 0.7088, 0.5], ["In", "2b", 0, 0.3565, 0.5], ["Cl", "4c", 0.1245, 0.5427, 0.7123], ["Cl", "4c", 0.1609, 0.2235, 0.7461], ["Cl", "4c", 0.2, 0.866, 0.672]], "relaxed_in": "r²SCAN+rVV10", "starting_structure": "a calculated one from the Alexandria database"}, "values": {"band_gap_eV": 1.75, "gap_type": "indirect", "least_direct_gap_eV": 1.85, "band_gap_with_spin_orbit_eV": 1.71, "sizes_of_the_largest_moments_within_atomic_spheres_μB": {"Au": 0.48, "Cl": 0.11}}, "ground_state": {"method": "r²SCAN+rVV10", "program": "dft", "energy_above_hull_meV_per_atom": 87, "band_gap_eV": 0.79, "band_gap_with_spin_orbit_eV": 0.76, "magnetic_order": "antiferromagnetic", "kind_of_order_is_decided_in_this_method": false}, "notes_on_the_results": {"notes": ["The gap with spin–orbit coupling is HSE06's, less the 0.04 eV that the coupling takes from the gap in r²SCAN+rVV10 on this structure.", "The remaining notes are on the crystal's structure and ground state.", "The magnetic order is undecided, since the lowest states are too close to rank with confidence.", "The gap depends on the order: in r²SCAN+rVV10 and on the same k-points, another state, with a net moment of 1.0 μB per formula unit, has a gap that is 0.09 eV narrower."]}, "run_times": {"this_property": ["HSE06 single point with band energies (18 atoms, 18 k-points, bands at 6 k-points, spin-polarised): 64 s on 32 vCPUs (Intel Xeon)."]}}